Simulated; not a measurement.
{"series": "Loss of nBu from M(nBu)Cl2 as a radical, in the gas", "what_changes": "the central atom, M", "about": "These values are gathered from the members' own records, and the series may have further members that aren't given here. A pair of members is compared in the methods that have both. The methods disagree on it if two put it in opposite orders, each by more than any stated margin, and it's otherwise too close to tell if one is within that margin. Signs are counted likewise. A percentage is null where the mean size is within the margin. Agreement between methods doesn't show that they're right.", "quantities": [{"quantity": "the reaction's enthalpy at 298 K, in kJ/mol", "methods_and_checks": ["Single points, in Gaussian bases, on PBE0-D3(BJ) structures, with shared vibrational and spin–orbit terms. CCSD(T) is in a triple-zeta basis, with MP2's correction to quadruple zeta. A member may never have been made. The check that follows covers only the members that are marked as within it. On 36 measured main-group bond enthalpies (nearly all to H, halogens or alkyls, and none of them to Ga or In), ωB97M-V is off by a mean of 10 kJ/mol (3.1%), and passes the marks that were set beforehand."], "members": [{"member": "B(nBu)Cl2", "ωB97M-V": 439.7, "PBE0-D3(BJ)": 417.4, "r²SCAN-D4": 393.9, "ωB97M(2)": 438.5, "CCSD(T)": 429.3}, {"member": "Al(nBu)Cl2", "ωB97M-V": 345.9, "PBE0-D3(BJ)": 323.0, "r²SCAN-D4": 307.0, "ωB97M(2)": 340.0, "CCSD(T)": 335.4}, {"member": "Ga(nBu)Cl2", "ωB97M-V": 304.1, "PBE0-D3(BJ)": 292.9, "r²SCAN-D4": 278.7, "ωB97M(2)": 310.7, "CCSD(T)": 312.0}, {"member": "In(nBu)Cl2", "ωB97M-V": 254.4, "PBE0-D3(BJ)": 240.4, "r²SCAN-D4": 224.9, "ωB97M(2)": 258.5, "CCSD(T)": 256.2}], "agreement": {"margin": 4.0, "all methods": {"on_each_member's_sign": {"agree": 4, "disagree": 0}, "on_each_pair's_order": {"agree": 6, "disagree": 0}}, "PBE0-D3(BJ) against ωB97M-V": {"on_each_member's_sign": {"agree": 4, "disagree": 0}, "on_each_pair's_order": {"agree": 6, "disagree": 0}, "mean_difference": -17.6, "mean_absolute_difference_as_percent_of_the_mean_size": 5.2, "mean_absolute_difference_in_changes_between_members_as_percent_of_their_mean_size": 7.3}, "r²SCAN-D4 against ωB97M-V": {"on_each_member's_sign": {"agree": 4, "disagree": 0}, "on_each_pair's_order": {"agree": 6, "disagree": 0}, "mean_difference": -34.9, "mean_absolute_difference_as_percent_of_the_mean_size": 10.4, "mean_absolute_difference_in_changes_between_members_as_percent_of_their_mean_size": 11.8}, "ωB97M(2) against ωB97M-V": {"on_each_member's_sign": {"agree": 4, "disagree": 0}, "on_each_pair's_order": {"agree": 6, "disagree": 0}, "mean_difference": 0.9, "mean_absolute_difference_as_percent_of_the_mean_size": 1.3, "mean_absolute_difference_in_changes_between_members_as_percent_of_their_mean_size": 7.2}, "CCSD(T) against ωB97M-V": {"on_each_member's_sign": {"agree": 4, "disagree": 0}, "on_each_pair's_order": {"agree": 6, "disagree": 0}, "mean_difference": -2.8, "mean_absolute_difference_as_percent_of_the_mean_size": 2.3, "mean_absolute_difference_in_changes_between_members_as_percent_of_their_mean_size": 11.3}}}, {"quantity": "the length of the bond that breaks, in Å", "methods_and_checks": ["Relaxed in PBE0-D3(BJ), in the DFT code. On 33 measured gas-phase bond lengths, PBE0-D3(BJ) is off by a mean of 0.009 Å (0.5%), and passes the marks that were set beforehand."], "members": [{"member": "B(nBu)Cl2", "PBE0-D3(BJ)": 1.556}, {"member": "Al(nBu)Cl2", "PBE0-D3(BJ)": 1.939}, {"member": "Ga(nBu)Cl2", "PBE0-D3(BJ)": 1.943}, {"member": "In(nBu)Cl2", "PBE0-D3(BJ)": 2.146}]}]}